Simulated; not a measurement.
{"formula": "Zn13In", "space_group": "Fm-3c", "property": "Bader charges", "method": {"name": "r²SCAN, with Bader's analysis of the density", "program": "our DFT code", "known_error": "In our tests on over 100 crystals, our DFT code's and VASP's mean charges of an element differed by 0.01 e in the median, and by about 0.3 e at most, in perchlorates, where our DFT code's match a calculation with all the electrons."}, "notes": ["Sites are numbered by element in the order of the structure's list, and are given only where an element's atoms differ by 0.05 e or more.", "A Bader charge is not an oxidation state: in a salt it's usually smaller, and in an alloy it also counts how the atoms share the space.", "Our own script averages the atoms' charges, and gives any maximum of the density on a bond between two like atoms of a non-metal or metalloid to those atoms.", "Electrons between the atoms, as in an electride, count as an atom's unless the density has a maximum there."], "structure": {"cell": {"a": 12.114}, "sites": [["Zn", "8b", 0, 0, 0], ["Zn", "96i", 0, 0.1192, 0.1804], ["In", "8a", 0.25, 0.25, 0.25]], "relaxed_in": "r²SCAN", "starting_structure": "a calculated one from the Alexandria database"}, "values": {"mean_charges_e": {"Zn": -0.03, "In": 0.38}, "charges_of_unlike_sites_e": {"Zn1": -0.11, "Zn2": -0.02}, "mean_basin_volumes_Å3": {"Zn": 15.1, "In": 25.9}}, "ground_state": {"method": "r²SCAN", "program": "our DFT code", "energy_above_hull_meV_per_atom": 6, "magnetic_order": "none"}, "run_times": {"this_property": ["Our DFT code, r²SCAN single point with Bader charges (28 atoms, 6×6×6 k-mesh): 34 s on 16 vCPUs (Intel Xeon)."]}}